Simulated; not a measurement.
{"formula": "Mg4AgGa5", "space_group": "P4/mmm", "property": "optical response and colour of a metal", "method": {"name": "r²SCAN", "program": "dft", "known_error": "In our tests on 21 metals, its reflectance near 633 nm missed the measured one by 4 percentage points in the median, but by 19 to 28 in copper, TiN and AuAl₂, and in an earlier test by 38 in VN."}, "notes": ["The spectrum is that of independent particles, without local fields or spin–orbit coupling. The free electrons' damping isn't calculated, but taken as 0.1 eV. The transitions between bands are smeared by 0.1 eV, and their lifetimes, which would smooth peaks and dips, are left out.", "A reflectance is a flat surface's at normal incidence, and the colour is that of its mirror reflection in daylight. They and ε are means over polarisations. The film is free-standing and has that mean ε, and the sunlight is AM1.5G. The sphere is far smaller than the wavelength, and a value for a range is a mean over photon energy. The dip is the lowest clear local minimum from 390 to 750 nm, and its place is only rough.", "The lowest plasmon is taken as the first energy at which ε₁ rises through zero with an ε₂ under 2, or under 5 if that zero is sharp. The strongest peak of energy loss can lie far higher. Over 8 eV ε₁ often grazes zero, so the plasmon can be many eV wide, and another zero could have counted. Its energy hasn't been tested against measurement."], "caution": "The crystal's structure or ground state is in some doubt; see the notes after the results.", "values": {"unscreened_plasma_energy_of_free_electrons_eV": 8.13, "least_unscreened_plasma_energy_over_polarisations_eV": 6.59, "polarisation_of_plasmon_and_onset": "across c", "lowest_plasmon_eV": 13.15, "interband_onset_eV": null, "reflectance_percent": {"450 nm": 78, "550 nm": 69, "633 nm": 69, "650 nm": 69}, "permittivity_at_633_nm": {"ε1": -13, "ε2": 13}, "dip_in_reflectance": {"wavelength_nm": 580, "reflectance_percent": 68}, "interband_ε2": {"0.5 eV": 99, "0.75 eV": 65, "1 eV": 31, "1.25 eV": 31, "1.5 eV": 18, "2 eV": 14, "3 eV": 11, "5 eV": 2.5}, "plasmonic_quality_−ε1/ε2_at_633_nm": 1.0, "colour_CIELAB": {"L*": 87, "a*": 1, "b*": -6, "C*": 6}, "sunlight_absorbed_by_an_opaque_piece_percent": 18, "daylight_through_a_10_nm_film_percent": 17, "width_of_hyperbolic_range_eV": 0.0, "absorption_of_a_small_sphere_in_water_um2_per_um3": {"400 to 700 nm": 8.9, "700 to 1350 nm": 1.7}, "mean_interband_ε2_from_800_to_2500_nm": 44}, "structure": {"cell": {"a": 2.978, "c": 20.305}, "sites": [["Mg", "2g", 0, 0, 0.1969], ["Mg", "2g", 0, 0, 0.3991], ["Ag", "1a", 0, 0, 0], ["Ga", "1d", 0.5, 0.5, 0.5], ["Ga", "2h", 0.5, 0.5, 0.0953], ["Ga", "2h", 0.5, 0.5, 0.2979]], "relaxed_in": "r²SCAN", "starting_structure": "a calculated one from the Alexandria database"}, "ground_state": {"method": "r²SCAN", "program": "dft", "energy_above_hull_meV_per_atom": 77, "magnetic_order": "none"}, "notes_on_the_results": {"notes": ["The free electrons' plasma energy is 8.13 eV (8.8 across c and 6.6 along c). The plasmon is given for light polarised across c, where the crystal conducts best. With the transitions between bands, the lowest plasmon lies at 13.15 eV, where that polarisation's ε₁ rises through zero and ε₂, with the free electrons' part, is 0.26.", "Up to 8 eV, the mean ε₂ of the transitions between bands has a local peak of 24 at 2.3 eV. For light polarised across c, the ε₂ of the transitions between bands is already over 1 at 0.3 eV, the lowest energy that is looked at, so no onset is given. A clear window, in which it stays under 1 just above the plasmon, is looked for only where the plasmon lies under 5 eV.", "At 633 nm, by axis, ε is −23 + 13i across c and 6.5 + 13i along c. Depending on the polarisation, it reflects 83% across c and 41% along c, a contrast of 42 points.", "Between 0.5 and 5 eV, a small sphere of it in water absorbs with its most prominent peak at 1.84 eV, where its cross-section for each volume is 12 μm² per μm³ and ε is −4.1 + 6.5i for the polarisation that absorbs most. By 5 eV that cross-section has risen further, to 87. The sphere's plasmon needs ε₁ near −3.5 and a small ε₂.", "From 1.89 eV to 2.16 eV, ε₁ is negative for one polarisation and positive for another. But to count as hyperbolic it has to be larger in size than ε₂ in both, and no such range is 0.05 eV wide. Within that stretch it comes nearest at 1.96 eV, where ε is −23 + 13i across c and 6.6 + 13i along c.", "The remaining notes are on the crystal's structure and ground state.", "The crystal's relaxation moved far from the starting structure."]}, "run_times": {"this_property": ["r²SCAN single point with independent-particle optics (10 atoms, 400 k-points, 118 bands, k·p interpolation between the k-points): 74 s on 4 vCPUs (AMD EPYC)."]}}